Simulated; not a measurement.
{"formula": "ZrCrAl", "space_group": "Imma", "property": "magnetocrystalline anisotropy and orbital moments", "method": {"name": "r²SCAN with spin–orbit coupling, in the projected form, by second variation, summed by tetrahedra, without the spins' canting", "program": "dft", "known_error": "On 20 ferromagnetic metals in our tests, given their measured structures and orders, it had the measured easy direction for 16 and the anisotropy constant within a factor of two for 10, but another order can reverse its sign. r²SCAN has no unique form for spins that can tilt. On 60 random magnets with small cells, in the DFT code but with smearing, older PAW data and coarser k-meshes, the spin–orbit part in its multicollinear form, which we trust less, differed from the projected form's by a median of 21%, and had the other sign for 6."}, "notes": ["The anisotropy field is 2K/M, the magnetic hardness is √(K/μ₀M²), and the bound on the energy product is for a coercivity as large as that field.", "The anisotropy is for 0 K, and includes the dipolar energy. We haven't tested the orbital moments against measurements.", "The remaining notes are on the crystal's structure and ground state.", "r²SCAN puts the magnetic metals Cr, Fe and Co too low in energy beside many of their compounds, so one that has been made can seem unstable, most of all where that element is among its competing phases.", "r²SCAN can give a metal moments that are too large, or that the real one lacks, and can choose the wrong order.", "r²SCAN's large moments on Cr made several metals' volumes over 5% too large in our tests."], "caution": "The crystal's structure or ground state is in some doubt; see the notes after the results.", "values": {"anisotropy_constant_MJ_per_m3": 0.19, "anisotropy_energy_meV_per_magnetic_atom": 0.063, "easy_axis": "b", "hard_axis": "a", "direction_is_clear_of_the_k_point_error": true, "anisotropy_field_T": 2.2, "magnetic_hardness_parameter": 2.25, "bound_on_the_energy_product_kJ_per_m3": 9, "spin_magnetisation_T": 0.22, "orbital_moments_μB": {"spins along b": {"Zr": -0.023, "Cr": -0.019}, "spins along c": {"Zr": -0.018, "Cr": -0.019}}}, "structure": {"cell": {"a": 5.238, "b": 5.416, "c": 7.467}, "sites": [["Zr", "4e", 0, 0.25, 0.6245], ["Cr", "4c", 0.25, 0.25, 0.25], ["Al", "4a", 0, 0, 0]], "relaxed_in": "r²SCAN", "starting_structure": "a guess, made by putting other elements into a known structure and scaling its cell"}, "ground_state": {"method": "r²SCAN", "program": "dft", "energy_above_hull_meV_per_atom": 60, "magnetic_order": "ferrimagnetic"}, "notes_on_the_results": {"notes": ["In the calculated order, spins are opposed in all of the Cr–Cr pairs at 2.62 Å. The real crystal's pattern can be another.", "Spin–orbit coupling is added to the collinear state by second variation. In r²SCAN the spin moments within atomic spheres are Zr 0.50; Cr 3.19 and −2.91 μB. The magnetic atoms are taken to be those of Cr.", "The easiest direction is b. Spins along c cost 0.063 meV per magnetic atom more, and along a, the hardest, 0.204. The barrier between the first two is K = 0.192 MJ/m³, to within about 0.005 from the k-points and how they are summed.", "In meV per magnetic atom, the energy along c less that along b is made of +0.064 from spin–orbit coupling in second variation with smearing, +0.004 from removing the smearing and −0.004 from the dipolar fields between the atoms (without a sample's shape). Half the change in each element's spin–orbit energy is Zr +0.068, Cr −0.001, Al −0.004. That splits what two elements cause together equally between them, and would add up to the first part if second order were exact.", "Orbital moments are means over a site's atoms, projected on orthogonalised (Löwdin) atomic orbitals, in second variation, and positive where parallel to the atom's spin.", "The dipolar part is summed over the spin density of the run without spin–orbit coupling. It leaves out each atom's field on itself, taking an atom to be all the points that lie nearest to it. With touching spheres as the atoms, it would be −0.002 meV per magnetic atom, in place of −0.004.", "In its projected form, r²SCAN sees the spin density only along the direction that is being tested, so a tilt of the spins away from that direction has no exchange field. Symmetry lets the spins cant when they lie along some of these directions. The projected form leaves out the energy of that canting, which can exceed the whole anisotropy, and reverse its sign.", "The finest k-mesh has 1,960 points. The directions' energies are summed on it by tetrahedra, which have no smearing but converge more slowly with the k-mesh. The density, the spin and orbital moments and the elements' shares have a Gaussian smearing of 0.1 eV. The PAW data and the cutoff, of 528 eV, are the defaults of the DFT code.", "The remaining notes are on the crystal's structure and ground state.", "In its magnetic order, a distortion shifts atoms by up to 0.05 Å, which is averaged out in the structure that is given."]}, "run_times": {"this_property": ["r²SCAN single point (12 atoms, 245 k-points, spin-polarised): 42 s on 4 vCPUs (Intel Xeon).", "NumPy and SciPy, dipolar sum over the spin density: 9 s on 4 vCPUs (Intel Xeon).", "r²SCAN single point with force-theorem magnetic anisotropy, continued from the converged state (12 atoms, 245 k-points, 1,960-point k-mesh for the non-self-consistent bands, spin-polarised): 6.6 min on 4 vCPUs (Intel Xeon).", "Together these used 30 vCPU-minutes."]}}